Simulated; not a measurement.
{"formula": "Ni2SiO4", "space_group": "Fd-3m", "property": "barrier to an ion's migration", "of": {"ion": "Ni", "charge": 2, "mechanism": "vacancy", "path": "the easiest"}, "method": {"name": "HSE06 in a supercell, on paths from nudged elastic bands in the learned potential PET-OMat", "program": "The DFT code, with UPET 0.3.1 and ASE 3.30 for the paths", "known_error": "In our tests on 21 barriers of charged defects in insulators, nearly all of them vacancies, HSE06 missed the measured one by 0.16 eV on average and was too low in 17, where r²SCAN missed by 0.13 eV; none of those tests was on a magnet."}, "notes": ["The barrier is the least energy, above the lowest form of one isolated vacancy, at which the hops that were found join into an endless path. The energy to make the vacancy, its binding to other defects, and zero-point motion are left out.", "The potential's own figures and the size corrections come from structures that the learned potential PET-OMat relaxed and DFT didn't. The potential was trained on PBE, and has no notion of charge.", "Each energy has its own size correction, for the strain between the defect and its periodic copies, which the potential finds in a cell of 224 atoms. By a sum over point charges, the charge's interaction with its copies makes the barrier too high by about 0.7 eV divided by the static permittivity, which wasn't calculated.", "HSE06 samples the supercell's whole zone with one special k-point.", "The search follows a limited number of forms and hops, and can miss a lower path.", "Fixed settings of the search for hops, unless a run says otherwise: BFGS relaxes the defect's forms to 0.015 eV/Å or for 150 steps, whichever comes first. Each hop is first relaxed halfway along, in up to 5 of the roomiest ways past the atoms in between. Only hops that may bear on a barrier, and a few more, get a band, by one of those ways. Another way gets one only if its middle lies below that band's top, so a lower way can be missed. A band starts with 5 to 9 images between its ends, and has springs of 1 eV/Å² and the improved tangent. FIRE moves it to 0.3 eV/Å or for 25 steps, and then, with its top image climbing and looser limits for the others, to 0.04 eV/Å or for 80 steps. A band that passes a resting place is split there. A top image that hasn't settled is then moved on its own, by BFGS. A hop is given up if its ends relax to other places, if over 0.12 eV/Å is left on its top image, or if an atom jumps over 2.2 Å between images. In a larger cell BFGS relaxes each form and saddle to 0.01 eV/Å or for 110 steps, with a saddle kept from moving along its band. Any band still running 120 minutes into the search is stopped, and so is any relaxation at 180 minutes.", "Fixed settings of DFT's correction of a hop: it takes up to 10 quasi-Newton steps, which start from the potential's force constants and move no atom over 0.2 Å. They end once the next is predicted to change the energy by under 0.02 eV, or 0.06 after the last that is allowed, and that change is added. A saddle whose first forces reach 0.15 eV/Å (rms) is also tested by a step off it, if any step is left. HSE06 takes its own such steps after the semilocal functional's, from that one's geometry and force constants wherever it has settled the cell.", "The remaining notes are on the crystal's structure and ground state.", "The measured crystal that matches it was made under high pressure, and may be only metastable at normal pressure.", "In our tests on oxides of divalent Mn or Ni, the gap in r²SCAN with a U was mostly too narrow, by up to 1.8 eV.", "r²SCAN+U can choose the wrong magnetic order, or give one to a crystal that really has none."], "caution": "Some of these results are doubtful; see the notes after them.", "values": {"barrier_eV": 1.02, "path_crosses_the_crystal": "in all three directions", "hops_calculated_in_DFT": [{"between": "two Ni sites", "length_Å": 2.85, "direction": "along ⟨110⟩", "saddle_above_the_lowest_form_eV": 1.02}], "neighbours_of_the_moving_ion": {"at_the_limiting_saddle": "3 O at 1.83 to 1.95 Å", "nearest_other_atom_there": "O at 2.44 Å", "nearest_O_there_had_they_not_moved": "1.60 to 1.89 Å", "nearest_O_when_it_is_on_its_lattice_site": "6 at 2.07 Å"}, "size_correction_in_the_barrier_eV": -0.05, "by_the_learned_potential_alone": {"barrier_eV": 0.93, "energies_along_the_limiting_hop_without_size_correction_eV": [0.0, 0.16, 0.67, 0.97, 0.82, 0.97, 0.65, 0.17, 0.0], "limiting_hop_bows_by_Å": 0.5}}, "structure": {"origin_choice": 2, "cell": {"a": 8.057}, "sites": [["Ni", "16c", 0, 0, 0], ["Si", "8b", 0.375, 0.375, 0.375], ["O", "32e", 0.2563, 0.2563, 0.2563]], "relaxed_in": "r²SCAN+U (U = 2.4 eV on Ni)", "starting_structure": "a measured one from the Crystallography Open Database"}, "ground_state": {"method": "r²SCAN+U", "program": "dft", "energy_above_hull_meV_per_atom": 0, "magnetic_order": "antiferromagnetic"}, "notes_on_the_results": {"notes": ["The supercell has 56 atoms and repeats every 8.1 Å, with the crystal's lattice held. The vacancy is made by removing Ni²⁺, against a uniform background charge, so no polaron goes with it. The lattice is r²SCAN+U's, and HSE06's own could give another barrier. The potential has no notion of charge, so its own energies may be those of another charge.", "In the potential, and before any correction for the cell's size, the limiting hop has a resting place on the way, 0.15 eV below the saddle.", "For comparison, r²SCAN+U by the DFT code puts the limiting saddle 1.11 eV above the same form of the vacancy, with the same correction for the cell's size, where HSE06 has 1.03.", "The supercell's net moment is 2.0 μB with the vacancy at rest, and 2.0 at the saddle, where the moving Ni has 1.6. Each was started from one pattern of spins, and other states of the spins or orbitals, which weren't searched, could shift the barrier. Hops that differ only in the spins of their two sites count as one, so another of them may be lower.", "On the vacancy as r²SCAN+U had relaxed it, HSE06 found forces of 0.14 eV/Å (rms), for which the change from relaxing, under 0.02 eV, was only estimated. On the saddle as r²SCAN+U had relaxed it, HSE06 found forces of 0.22 eV/Å (rms), and took 2 steps, which moved atoms by up to 0.08 Å.", "For such a defect a potential can be much farther from DFT than for a simple ion in a salt. To the potential this lattice is squeezed, with a mean pressure of 5.0 GPa, which can shift its own values. PET-OMat learned the oxides and fluorides of Ni with a Hubbard U. PET-OMat takes no spins as input, and learned mostly from parallel ones.", "In the supercell the potential has 0.97 eV for the saddle that limits its own easiest path, and on the same structures, with no atom moved, a second potential, MACE-MPA-0, has 1.20 eV."]}, "run_times": {"this_property": ["PBEsol+U single point (28 atoms, 18 k-points, spin-polarised): 10 s on 4 vCPUs (AMD EPYC).", "HSE06 single point, 7 runs (spin-polarised): from 67 s (28 atoms, 8 k-points) to 23 min (55 atoms, 1 k-point, charged cell) on 16 vCPUs (AMD EPYC), summing to 78 min.", "r²SCAN+U single point, 13 runs (spin-polarised): from 7 s (28 atoms, 8 k-points) to 62 s (55 atoms, 1 k-point, charged cell) on 4 vCPUs (AMD EPYC), summing to 7.2 min.", "The learned potential PET-OMat, relaxations and nudged elastic bands for a vacancy's hops, then single points of the smaller cell in MACE-MPA-0 (55 atoms, at least 1 path, minima and saddles relaxed again with 223 atoms): 3.4 min on 16 vCPUs (AMD EPYC).", "The learned potential PET-OMat, finite-difference Hessian to precondition DFT's steps, 2 runs (55 atoms): 42 to 43 s each on 4 vCPUs (AMD EPYC).", "Together these used 22 vCPU-hours."]}}